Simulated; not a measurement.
{"formula": "TiV2O6", "space_group": "C2/m", "property": "electronic permittivity and Born charges", "method": {"name": "HSE06 perturbation theory, with the ions held, on the structure from r²SCAN+U (U = 1.4 eV on Ti and 1 eV on V), in its magnetic order", "program": "dft", "known_error": "In our tests of HSE06 on 15 magnetic insulators, beside four in which it gave no value or didn't finish, the electronic permittivity was typically 6% from the measured one, and no crystal's mean error was much over 10%, except in two compounds of Eu, whose values were 20 and 51% too high."}, "notes": ["The indices and the reflectance, at normal incidence, hold well below the gap and above the vibrations, and the polarisability is by Clausius and Mossotti's relation. A single permittivity is a mean over directions, and the single index and the reflectance follow from the mean electronic permittivity. The principal indices are listed lowest first, and the birefringence is their spread.", "Tensors have x along a and y in the plane of a and b, and a Born tensor is that of the atom at its site's listed position, with a row for each direction of the field. An element's sites are numbered in the structure's order.", "The remaining notes are on the crystal's structure and ground state.", "r²SCAN+U can choose the wrong magnetic order, or give one to a crystal that really has none.", "A U can give moments to a compound with one d electron that really has none, as it does the metal SrVO₃, and VO₂, whose ions really pair."], "caution": "Some of these results are doubtful; see the notes after them.", "values": {"electronic_permittivity": 4.96, "refractive_index": 2.23, "principal_refractive_indices": [2.144, 2.265, 2.271], "birefringence": 0.126, "reflectance_below_the_gap": 0.145, "electronic_polarisability_Å3_per_formula_unit": 15.3, "electronic_permittivity_tensor": [[4.81, 0, -0.27], [0, 5.13, 0], [-0.27, 0, 4.94]], "born_charges_e": [{"site": "Ti", "mean": 6.69, "tensor": [[6.95, 0, -1.35], [0, 7.54, 0], [-1.41, 0, 5.57]]}, {"site": "V", "mean": 4.45, "tensor": [[4.27, 0, -0.13], [0, 4.21, 0], [-0.09, 0, 4.88]]}, {"site": "O1", "mean": -2.6, "tensor": [[-4.06, 0, 2.52], [0, -1.0, 0], [2.48, 0, -2.74]]}, {"site": "O2", "mean": -2.25, "tensor": [[-0.81, 0, -0.08], [0, -3.55, 0], [-0.32, 0, -2.4]]}, {"site": "O3", "mean": -2.94, "tensor": [[-2.88, 0, -1.63], [0, -3.43, 0], [-1.36, 0, -2.52]]}]}, "structure": {"cell": {"a": 10.1, "b": 3.178, "c": 7.053, "beta": 93.46}, "sites": [["Ti", "2a", 0, 0, 0], ["V", "4i", 0.2683, 0, 0.682], ["O", "4i", 0.1384, 0, 0.819], ["O", "4i", 0.1728, 0, 0.4217], ["O", "4i", 0.4142, 0, 0.8699]], "relaxed_in": "r²SCAN+U (U = 1.4 eV on Ti and 1 eV on V)", "starting_structure": "a calculated one from the Alexandria database"}, "ground_state": {"method": "r²SCAN+U", "program": "dft", "energy_above_hull_meV_per_atom": 91, "magnetic_order": "antiferromagnetic", "kind_of_order_is_decided_in_this_method": false}, "notes_on_the_results": {"notes": ["Where the gap without exact exchange is narrow or closed, as it is here, HSE06's electronic permittivity can be far off.", "The structure's stability wasn't tested in HSE06. In r²SCAN+U a vibration at Γ is imaginary, at 151i cm⁻¹.", "The remaining notes are on the crystal's structure and ground state.", "The magnetic order is undecided, since the lowest states are too close to rank with confidence.", "The gap depends on the order: in r²SCAN+U and on the same k-points, another state, with a net moment of 2.0 μB per formula unit, has a gap that is 0.22 eV narrower."]}, "run_times": {"this_property": ["HSE06 single point (18 atoms, 40 k-points, spin-polarised): 6.5 min on 16 vCPUs (Intel Xeon).", "HSE06 DFPT permittivity and Born charges with their ground state (18 atoms, 40 k-points, further k-points of its own for the field's response, spin-polarised): 11 min on 32 vCPUs (Intel Xeon).", "Together these used 7.5 vCPU-hours."]}}